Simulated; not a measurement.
{"formula": "MgZnMn4S8", "space_group": "I-4m2", "property": "electric field gradients and quadrupole couplings", "method": {"name": "r²SCAN", "program": "dft", "known_error": "In our tests on 74 crystals, none a known magnet or with a U, 83 quadrupole couplings lay typically 10% from the measured ones, but small ones can be far off, and in four salts with nearly degenerate d orbitals Fe's Mössbauer splittings were mostly 1.6 to 3 times too large."}, "notes": ["The gradients are for atoms at rest. Vzz is the tensor's principal value of largest size. A coupling is the size of eQVzz/h, for the isotope's tabulated quadrupole moment Q (Stone, IAEA, INDC(NDS)-0833, 2021). A site's number counts its element's sites in the structure's order.", "The gradients are those of the magnetic state, whose order, uneven filling of the orbitals or slight distortion can give a site a gradient or an asymmetry that the structure's symmetry forbids. Where it makes a site's atoms differ, the largest is given. An NQR line leaves out the hyperfine field of that order, which would split it.", "The remaining notes are on the crystal's structure and ground state.", "Without a U, r²SCAN can turn an insulating sulfide or selenide with moments into a metal, as r²SCAN did GaV₄S₈ in our tests, though most such metals had no gap in HSE06 either.", "r²SCAN can give a metal moments that are too large, or that the real one lacks, and can choose the wrong order."], "caution": "Some of these results are doubtful; see the notes after them.", "values": {"sites": {"Mg": {"Vzz_1e21_V_per_m2": 0.52, "asymmetry": 0.0, "isotope": "25Mg", "quadrupole_coupling_size_MHz": 2.49, "highest_NQR_line_MHz": 0.747}, "Zn": {"Vzz_1e21_V_per_m2": 1.21, "asymmetry": 0.0, "isotope": "67Zn", "quadrupole_coupling_size_MHz": 3.57, "highest_NQR_line_MHz": 1.07}, "Mn": {"Vzz_1e21_V_per_m2": 1.16, "asymmetry": 0.13, "Vzz_axis": "along c (towards a neighbouring S)", "isotope": "55Mn", "quadrupole_coupling_size_MHz": 9.26, "highest_NQR_line_MHz": 2.77}, "S1": {"Vzz_1e21_V_per_m2": 3.22, "asymmetry": 0.09, "isotope": "33S", "quadrupole_coupling_size_MHz": 5.41, "highest_NQR_line_MHz": 2.71}, "S2": {"Vzz_1e21_V_per_m2": -2.79, "asymmetry": 0.58, "isotope": "33S", "quadrupole_coupling_size_MHz": 4.68, "highest_NQR_line_MHz": 2.47}}}, "structure": {"cell": {"a": 7.39, "c": 9.632}, "sites": [["Mg", "2a", 0, 0, 0], ["Zn", "2c", 0, 0.5, 0.25], ["Mn", "8i", 0.2504, 0, 0.3752], ["S", "8i", 0.2302, 0, 0.6204], ["S", "8i", 0.2759, 0, 0.1325]], "relaxed_in": "r²SCAN", "starting_structure": "a calculated one from the Materials Project"}, "ground_state": {"method": "r²SCAN", "program": "dft", "energy_above_hull_meV_per_atom": 54, "magnetic_order": "antiferromagnetic", "kind_of_order_is_decided_in_this_method": false}, "notes_on_the_results": {"notes": ["Among the atoms of Mn, Vzz lies along 4 different directions.", "By Löwdin's projections, Mn's d orbitals hold 5.33 electrons, and dxy + dx²−y² − (dxz + dyz)/2 − dz² is +0.14, with z along the axis of Vzz. These counts move charge from anions to cations, so they compare only between sites with like neighbours, and to about 0.03 electron. A positive imbalance makes Vzz more positive, but uneven p orbitals, which aren't counted, often outweigh it.", "At Mg, Zn, S1 and S2, a coarser mesh of k-points may change the gradient by up to a quarter, or by 0.04 × 10²¹ V/m² where it is small.", "The remaining notes are on the crystal's structure and ground state.", "The crystal's relaxation began in space group F-43m with 14 atoms in the primitive cell, and didn't keep that symmetry.", "Another structure of this formula, one from the Materials Project in space group I-4m2 too but with its atoms arranged differently, lies 11 meV per atom below the crystal.", "The magnetic order is undecided, since the lowest states are too close to rank with confidence.", "Against the structure on which the magnetic orders were first compared, the lowest one's relaxation strains the crystal by up to 5.8% and shifts atoms by up to 0.05 Å."]}, "run_times": {"this_property": ["r²SCAN single point with electric field gradients, 2 runs (14 atoms, spin-polarised): 41 s (7×7×7 k-mesh) and 2.0 min (9×9×9 k-mesh) on 16 vCPUs.", "r²SCAN single point (14 atoms, 7×7×7 k-mesh, spin-polarised): 64 s on 16 vCPUs (AMD EPYC).", "Together these used 59 vCPU-minutes."]}}